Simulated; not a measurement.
{"formula": "MnInTaO6", "space_group": "P4_2nm", "property": "band gap", "method": {"name": "HSE06, without phonons or spin–orbit coupling, but for the values that name the coupling", "program": "dft", "known_error": "In our tests on 44 magnetic insulators of 3d metals, HSE06 missed the measured gap, mostly an edge of absorption, by 0.7 eV on average, and was usually too wide."}, "notes": ["Whether the gap is direct is judged in the zone of the magnetic cell, which is twice as large as the crystal's primitive cell and folds its bands.", "Excitations within a partly filled d shell can absorb light far below this gap.", "That is with the moments along c, and is only an estimate, since a magnet's band edges may be other states in the two methods.", "The remaining notes are on the crystal's structure and ground state.", "r²SCAN+U can choose the wrong magnetic order, or give one to a crystal that really has none."], "structure": {"cell": {"a": 4.682, "c": 9.207}, "sites": [["Mn", "2a", 0, 0, 0], ["In", "2a", 0, 0, 0.3323], ["Ta", "2a", 0, 0, 0.6637], ["O", "4c", 0.1802, 0.1802, 0.8382], ["O", "4c", 0.1996, 0.1996, 0.1505], ["O", "4c", 0.2125, 0.2125, 0.5139]], "relaxed_in": "r²SCAN+U (U = 1.7 eV on Mn)", "starting_structure": "a calculated one from the Alexandria database"}, "values": {"band_gap_eV": 2.8, "gap_type": "direct", "least_direct_gap_eV": 2.8, "band_gap_with_spin_orbit_eV": 2.8, "sizes_of_the_largest_moments_within_atomic_spheres_μB": {"Mn": 2.65}}, "ground_state": {"method": "r²SCAN+U", "program": "dft", "energy_above_hull_meV_per_atom": 62, "band_gap_eV": 1.69, "band_gap_with_spin_orbit_eV": 1.69, "magnetic_order": "antiferromagnetic"}, "notes_on_the_results": {"notes": ["Spin–orbit coupling doesn't change the gap in r²SCAN+U on this structure, and so is taken not to change HSE06's."]}, "run_times": {"this_property": ["HSE06 single point with band energies (36 atoms, 32 k-points, bands at 2 k-points, spin-polarised): 2.0 min on 32 vCPUs (AMD EPYC)."]}}